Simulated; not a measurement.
{"formula": "KTlCdF4", "space_group": "I4mm", "property": "effective masses", "method": {"name": "r²SCAN without spin–orbit coupling or phonons, as the bare bands' conductivity masses, averaged over each edge's carriers at 300 K", "program": "The DFT code and BoltzTraP2 26.3.1", "known_error": "Without spin–orbit coupling, masses in compounds of Tl, Pb, Bi, Po or At can be far off, and in our tests on two lead chalcogenides were about four times the measured ones or more."}, "notes": ["A carrier's mass is the harmonic mean over directions.", "The distance to the next band is the least at one k-point, among the states within 0.1 eV of the edge.", "Spin–orbit coupling on its heavy atoms can change the masses markedly.", "Values are capped at 50 mₑ. A heavier mass is only rough, and the interpolation's noise can make it far too light.", "Coordinates of k are in the reciprocal axes of the conventional cell.", "The remaining notes are on the crystal's structure and ground state.", "Without spin–orbit coupling, the gap in r²SCAN of a halide of Tl or Pb is typically about 10% too narrow.", "With spin–orbit coupling a gap in r²SCAN is usually too narrow, so it needn't be nearer the real one than the gap without."], "structure": {"cell": {"a": 4.374, "c": 13.468}, "sites": [["K", "2a", 0, 0, 0], ["Tl", "2a", 0, 0, 0.2929], ["Cd", "2a", 0, 0, 0.6429], ["F", "2a", 0, 0, 0.4759], ["F", "2a", 0, 0, 0.8072], ["F", "4b", 0, 0.5, 0.1308]], "relaxed_in": "r²SCAN", "starting_structure": "a calculated one from the Alexandria database"}, "values": {"electron_mass_mₑ": 0.76, "electron_masses_by_direction_mₑ": {"in the ab plane": 0.52, "along c": 15}, "electron_density_of_states_mass_mₑ": 3.5, "effective_density_of_conduction_states_at_300_K_per_cm3": 1.6e+20, "conduction_bottom_at": "zone-boundary point k = (0.5, 0, 0.5)", "distance_to_the_next_conduction_band_eV": 1.75, "hole_mass_mₑ": 2.3, "hole_masses_by_direction_mₑ": {"in the ab plane": 1.5, "along c": "over 50"}, "hole_density_of_states_mass_mₑ": 7.5, "effective_density_of_valence_states_at_300_K_per_cm3": 5.1e+20, "valence_top_at": "near k = (0.5, 0, 0)", "distance_to_the_next_valence_band_eV": 0.76}, "ground_state": {"method": "r²SCAN", "program": "dft", "energy_above_hull_meV_per_atom": 30, "magnetic_order": "none"}, "notes_on_the_results": {"notes": ["The valence band comes within 0.02 eV of its top at the zone-boundary point k = (0.5, 0, 0.5) too.", "Holes, whose edge lies at a point near k = (0.5, 0, 0): 1.52 mₑ in the ab plane and 1300 along c, with a harmonic mean of 2.27. Their band comes within 0.02 eV of that edge at the zone-boundary point k = (0.5, 0, 0.5), where the gap counts as direct. Their density-of-states mass, with all bands and valleys, is 7.49 mₑ. At the edge's own wavevector, the next band lies 0.84 eV lower. Among the states within 0.1 eV of the edge, that vertical distance falls to about 0.76 eV."]}, "run_times": {"this_property": ["r²SCAN single point with band energies, 5 runs (7 atoms, 64 k-points): from 8 s (bands at 1 k-point) to 40 s (bands at 213 k-points) on 4 vCPUs (Intel Xeon), summing to 1.8 min.", "r²SCAN single point with band energies, 2 runs (7 atoms, 64 k-points, bands at 320 k-points): 12 s each on 16 vCPUs (Intel Xeon).", "BoltzTraP2, band interpolation and Boltzmann transport (7 atoms, 3 bands, 486 irreducible k-points): 19 s on 4 vCPUs (AMD EPYC).", "Together these used 15 vCPU-minutes."]}}